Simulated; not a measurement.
{"formula": "BaHgS2", "space_group": "Pmc2_1", "property": "the gap and the moments in a hybrid functional", "method": {"name": "a hybrid functional, starting from the crystal as relaxed in r²SCAN+rVV10", "program": "dft", "settings": {"hybrid": "r2SCAN0"}, "run_in": "r²SCAN0", "as_run": ["The DFT code calculated the crystal as relaxed in r²SCAN+rVV10, with no atom moved, in r²SCAN0, which has 25% exact exchange at every range, with the rest of exchange and correlation from r²SCAN."], "in_general": "Bands and any moments are made self-consistent in the hybrid from the ground state's magnetic order, with atoms held and without spin–orbit coupling. The less a crystal screens, the more exact exchange it needs. In our tests against 125 nonmagnetic solids' measured gaps, HSE06 was mostly nearer where PBE0 gave under 5 eV, which averaged 0.5 too wide. PBE0 was nearer above. Beyond 6.5 eV both fell short. The DFT code gives the levels and the moments, and our own scripts find the band edges among them."}, "notes": ["The DFT code calculated the crystal as relaxed in r²SCAN+rVV10, with no atom moved, in r²SCAN0, which has 25% exact exchange at every range, with the rest of exchange and correlation from r²SCAN."], "structure": {"cell": {"a": 4.218, "b": 14.363, "c": 7.337}, "sites": [["Ba", "2a", 0, 0.1015, 0], ["Ba", "2a", 0, 0.3911, 0.3221], ["Hg", "2b", 0.5, 0.142, 0.5035], ["Hg", "2b", 0.5, 0.3523, 0.8395], ["S", "2a", 0, 0.2234, 0.6155], ["S", "2b", 0.5, 0.0159, 0.2745], ["S", "2b", 0.5, 0.262, 0.1067], ["S", "2b", 0.5, 0.4688, 0.6142]], "relaxed_in": "r²SCAN+rVV10", "starting_structure": "a measured one from the Crystallography Open Database"}, "values": {"band_gap_by_r²SCAN0_in_eV": 2.78}, "notes_on_the_results": {"notes": ["Band gap (r²SCAN0): 2.78 eV, indirect, from a point near k = (0.05, 0, 0) to the zone-boundary point k = (0, 0.5, 0). At their nearest, the two edges' k-points lie 0.23 Å⁻¹ apart. The least direct gap is 2.85 eV, at the zone-boundary point k = (0, 0.5, 0). r²SCAN+rVV10's own gap is 1.44 eV, and its least direct gap is 1.49 eV. Here k is in the reciprocal axes of the conventional cell."]}, "run_times": {"this_calculation": ["r²SCAN0 single point with band energies (16 atoms, 32 k-points, bands at 4 k-points): 44 s on 32 vCPUs (AMD EPYC)."]}}